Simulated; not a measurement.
{"series": "Guests in place of Al at the coincidence interface of Al3Sc(111) with Si-terminated 3C-SiC(111)", "what_changes": "the guest", "about": "These values are gathered from the members' own records, and the series may have further members that aren't given here. A pair of members is compared in the methods that have both. The methods disagree on it if two put it in opposite orders, each by more than any stated margin, and it's otherwise too close to tell if one is within that margin. Signs are counted likewise. A percentage is null where the mean size is within the margin. Agreement between methods doesn't show that they're right.", "quantities": [{"quantity": "segregation energy, in eV: the guest's lowest form at the interface less its lowest in the bulk, so negative where it's bound", "methods_and_checks": [{"for": ["Si in place of Al", "P in place of Al", "S in place of Al", "Cl in place of Al", "Sc in place of Al", "Cu in place of Al"], "about": "r²SCAN relaxations, from a learned potential's search, with the other methods as single points on those structures, scaled to their own lattices. They're at 0 K, with one guest in a small periodic cell. A guest is kept to its named sort of site, in the bulk too, though it may prefer another. In our tests on 6 cases at interfaces, twice the area moved the lowest segregation energy by 0.04 eV on average (8% of the mean size, and at most 0.11 eV), and the change in the work of separation by 0.07 eV on average (8% of the mean size, and at most 0.18 eV). Harder searches on other potentials found a form over 0.05 eV lower, in the bulk or at the interface, in none of 20 random cases, and on the faces in 4 of 20. None of those tests had a compound wire or SiO2. Too few measurements could be compared to pass or fail our segregation energies at interfaces. Against the only one, a loosely measured enthalpy at Al's interface with Al₂O₃, r²SCAN bound the guest too weakly, by 57% of the measured size."}, {"for": ["Mn in place of Al"], "about": "r²SCAN relaxations, from a learned potential's search, with the other methods as single points on those structures, scaled to their own lattices. They're at 0 K, with one guest in a small periodic cell. A guest is kept to its named sort of site, in the bulk too, though it may prefer another. In our tests on 6 cases at interfaces, twice the area moved the lowest segregation energy by 0.04 eV on average (8% of the mean size, and at most 0.11 eV), and the change in the work of separation by 0.07 eV on average (8% of the mean size, and at most 0.18 eV). Harder searches on other potentials found a form over 0.05 eV lower, in the bulk or at the interface, in none of 20 random cases, and on the faces in 4 of 20. None of those tests had a compound wire or SiO2. Too few measurements could be compared to pass or fail our segregation energies at interfaces. Against the only one, a loosely measured enthalpy at Al's interface with Al₂O₃, r²SCAN bound the guest too weakly, by 57% of the measured size."}], "members": [{"member": "Si in place of Al", "r²SCAN": -0.43, "PBEsol": -0.35, "RPBE": -0.37}, {"member": "P in place of Al", "r²SCAN": -1.11, "PBEsol": -0.81, "RPBE": -0.96}, {"member": "S in place of Al", "r²SCAN": -1.84, "PBEsol": -1.41, "RPBE": -1.55}, {"member": "Cl in place of Al", "r²SCAN": -1.74, "PBEsol": -1.34, "RPBE": -1.42}, {"member": "Sc in place of Al", "r²SCAN": -1.88, "PBEsol": -1.77, "RPBE": -1.61}, {"member": "Mn in place of Al", "r²SCAN": -0.38, "PBEsol": -0.26, "RPBE": -0.22}, {"member": "Cu in place of Al", "r²SCAN": -0.02, "PBEsol": 0.03, "RPBE": 0.04}], "agreement": {"margin": 0.05, "PBEsol against r²SCAN": {"on_each_member's_sign": {"agree": 6, "disagree": 0, "too_close_to_tell": 1}, "on_each_pair's_order": {"agree": 19, "disagree": 0, "too_close_to_tell": 2}, "mean_difference": 0.213, "mean_absolute_difference_as_percent_of_the_mean_size": 20.1, "mean_absolute_difference_in_changes_between_members_as_percent_of_their_mean_size": 20.1}, "RPBE against r²SCAN": {"on_each_member's_sign": {"agree": 6, "disagree": 0, "too_close_to_tell": 1}, "on_each_pair's_order": {"agree": 19, "disagree": 0, "too_close_to_tell": 2}, "mean_difference": 0.187, "mean_absolute_difference_as_percent_of_the_mean_size": 17.7, "mean_absolute_difference_in_changes_between_members_as_percent_of_their_mean_size": 13.9}}}, {"quantity": "change in the ideal work of separation, in eV for each guest, when the interface is parted into two free faces, with the guest on the face of the wire", "methods_and_checks": [{"for": ["Si in place of Al", "P in place of Al", "S in place of Al", "Cl in place of Al", "Sc in place of Al", "Cu in place of Al"], "about": "r²SCAN relaxations, from a learned potential's search, with the other methods as single points on those structures, scaled to their own lattices. They're at 0 K, with one guest in a small periodic cell. A guest is kept to its named sort of site, in the bulk too, though it may prefer another. In our tests on 6 cases at interfaces, twice the area moved the lowest segregation energy by 0.04 eV on average (8% of the mean size, and at most 0.11 eV), and the change in the work of separation by 0.07 eV on average (8% of the mean size, and at most 0.18 eV). Harder searches on other potentials found a form over 0.05 eV lower, in the bulk or at the interface, in none of 20 random cases, and on the faces in 4 of 20. None of those tests had a compound wire or SiO2. This sort missed its lab check, of the sign of a guest's effect on adhesion. With the guest in the lowest form that counted on either face, r²SCAN (in some cases r²SCAN+rVV10) had the right sign in 12 of 13 cases where it lowers a measured adhesion, and in 6 of 11 where it raises one (3 of 11 before we found values on oxides' faces unsound, and stopped counting them). With the guest kept on the wire's face those were 9 of 13 and 9 of 11. Most of the measurements are loose, and a bare face can be far more reactive than a real one."}, {"for": ["Mn in place of Al"], "about": "r²SCAN relaxations, from a learned potential's search, with the other methods as single points on those structures, scaled to their own lattices. They're at 0 K, with one guest in a small periodic cell. A guest is kept to its named sort of site, in the bulk too, though it may prefer another. In our tests on 6 cases at interfaces, twice the area moved the lowest segregation energy by 0.04 eV on average (8% of the mean size, and at most 0.11 eV), and the change in the work of separation by 0.07 eV on average (8% of the mean size, and at most 0.18 eV). Harder searches on other potentials found a form over 0.05 eV lower, in the bulk or at the interface, in none of 20 random cases, and on the faces in 4 of 20. None of those tests had a compound wire or SiO2. This sort missed its lab check, of the sign of a guest's effect on adhesion. With the guest in the lowest form that counted on either face, r²SCAN (in some cases r²SCAN+rVV10) had the right sign in 12 of 13 cases where it lowers a measured adhesion, and in 6 of 11 where it raises one (3 of 11 before we found values on oxides' faces unsound, and stopped counting them). With the guest kept on the wire's face those were 9 of 13 and 9 of 11. Most of the measurements are loose, and a bare face can be far more reactive than a real one."}], "members": [{"member": "Si in place of Al", "note": "In r²SCAN, PBEsol and RPBE, on the faces, the cell without the guest is magnetic, and the guest can change its moments. The clean Al3Sc parts more easily within itself, so this isn't where the joint would break, and its own atoms may also gain by staying on the other face. ", "PBEsol": -0.14}, {"member": "P in place of Al", "note": "In r²SCAN, PBEsol and RPBE, on the faces, the cell without the guest is magnetic, and the guest can change its moments. The clean Al3Sc parts more easily within itself, so this isn't where the joint would break, and its own atoms may also gain by staying on the other face. ", "PBEsol": -0.29, "RPBE": -0.12}, {"member": "S in place of Al", "note": "In r²SCAN, PBEsol and RPBE, on the faces, the cell without the guest is magnetic, and the guest can change its moments. The clean Al3Sc parts more easily within itself, so this isn't where the joint would break, and its own atoms may also gain by staying on the other face. ", "r²SCAN": -0.19, "PBEsol": -0.19}, {"member": "Cl in place of Al", "note": "In r²SCAN, PBEsol and RPBE, on the faces, the cell without the guest is magnetic, and the guest can change its moments. The clean Al3Sc parts more easily within itself, so this isn't where the joint would break, and its own atoms may also gain by staying on the other face. ", "r²SCAN": -1.63, "PBEsol": -1.49, "RPBE": -1.62}, {"member": "Sc in place of Al", "note": "In r²SCAN, PBEsol and RPBE, on the faces, the cell without the guest is magnetic, and the guest can change its moments. The clean Al3Sc parts more easily within itself, so this isn't where the joint would break, and its own atoms may also gain by staying on the other face. ", "PBEsol": 1.29, "RPBE": 1.18}, {"member": "Mn in place of Al", "RPBE": 0.58}, {"member": "Cu in place of Al", "note": "In r²SCAN, PBEsol and RPBE, on the faces, the cell without the guest is magnetic, and the guest can change its moments. The clean Al3Sc parts more easily within itself, so this isn't where the joint would break, and its own atoms may also gain by staying on the other face. ", "r²SCAN": 0.5, "PBEsol": 0.43, "RPBE": 0.42}]}, {"quantity": "change in the ideal work of separation, in eV for each guest, when the interface is parted into two free faces, with the guest on the face of the other material", "methods_and_checks": [{"for": ["Si in place of Al", "P in place of Al", "S in place of Al", "Cl in place of Al", "Sc in place of Al", "Cu in place of Al"], "about": "r²SCAN relaxations, from a learned potential's search, with the other methods as single points on those structures, scaled to their own lattices. They're at 0 K, with one guest in a small periodic cell. A guest is kept to its named sort of site, in the bulk too, though it may prefer another. In our tests on 6 cases at interfaces, twice the area moved the lowest segregation energy by 0.04 eV on average (8% of the mean size, and at most 0.11 eV), and the change in the work of separation by 0.07 eV on average (8% of the mean size, and at most 0.18 eV). Harder searches on other potentials found a form over 0.05 eV lower, in the bulk or at the interface, in none of 20 random cases, and on the faces in 4 of 20. None of those tests had a compound wire or SiO2. This sort missed its lab check, of the sign of a guest's effect on adhesion. With the guest in the lowest form that counted on either face, r²SCAN (in some cases r²SCAN+rVV10) had the right sign in 12 of 13 cases where it lowers a measured adhesion, and in 6 of 11 where it raises one (3 of 11 before we found values on oxides' faces unsound, and stopped counting them). With the guest kept on the wire's face those were 9 of 13 and 9 of 11. Most of the measurements are loose, and a bare face can be far more reactive than a real one."}, {"for": ["Mn in place of Al"], "about": "r²SCAN relaxations, from a learned potential's search, with the other methods as single points on those structures, scaled to their own lattices. They're at 0 K, with one guest in a small periodic cell. A guest is kept to its named sort of site, in the bulk too, though it may prefer another. In our tests on 6 cases at interfaces, twice the area moved the lowest segregation energy by 0.04 eV on average (8% of the mean size, and at most 0.11 eV), and the change in the work of separation by 0.07 eV on average (8% of the mean size, and at most 0.18 eV). Harder searches on other potentials found a form over 0.05 eV lower, in the bulk or at the interface, in none of 20 random cases, and on the faces in 4 of 20. None of those tests had a compound wire or SiO2. This sort missed its lab check, of the sign of a guest's effect on adhesion. With the guest in the lowest form that counted on either face, r²SCAN (in some cases r²SCAN+rVV10) had the right sign in 12 of 13 cases where it lowers a measured adhesion, and in 6 of 11 where it raises one (3 of 11 before we found values on oxides' faces unsound, and stopped counting them). With the guest kept on the wire's face those were 9 of 13 and 9 of 11. Most of the measurements are loose, and a bare face can be far more reactive than a real one."}], "members": [{"member": "Si in place of Al", "note": "In r²SCAN, PBEsol and RPBE, on the faces, the cell without the guest is magnetic, and the guest can change its moments. The clean Al3Sc parts more easily within itself, so this isn't where the joint would break, and its own atoms may also gain by staying on the other face. ", "r²SCAN": 0.59}, {"member": "P in place of Al", "note": "In r²SCAN, PBEsol and RPBE, on the faces, the cell without the guest is magnetic, and the guest can change its moments. The clean Al3Sc parts more easily within itself, so this isn't where the joint would break, and its own atoms may also gain by staying on the other face. ", "r²SCAN": 0.19}, {"member": "S in place of Al", "note": "In r²SCAN, PBEsol and RPBE, on the faces, the cell without the guest is magnetic, and the guest can change its moments. The clean Al3Sc parts more easily within itself, so this isn't where the joint would break, and its own atoms may also gain by staying on the other face. ", "r²SCAN": 0.27}, {"member": "Cl in place of Al", "note": "In r²SCAN, PBEsol and RPBE, on the faces, the cell without the guest is magnetic, and the guest can change its moments. The clean Al3Sc parts more easily within itself, so this isn't where the joint would break, and its own atoms may also gain by staying on the other face. ", "r²SCAN": -1.89}, {"member": "Sc in place of Al", "note": "In r²SCAN, PBEsol and RPBE, on the faces, the cell without the guest is magnetic, and the guest can change its moments. The clean Al3Sc parts more easily within itself, so this isn't where the joint would break, and its own atoms may also gain by staying on the other face. ", "r²SCAN": 0.8}, {"member": "Mn in place of Al", "r²SCAN": 1.13}, {"member": "Cu in place of Al", "note": "In r²SCAN, PBEsol and RPBE, on the faces, the cell without the guest is magnetic, and the guest can change its moments. The clean Al3Sc parts more easily within itself, so this isn't where the joint would break, and its own atoms may also gain by staying on the other face. ", "r²SCAN": 1.68}]}]}